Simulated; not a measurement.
{"formula": "Ba14SrIr", "space_group": "Imm2", "property": "Mössbauer parameters", "of": {"nucleus": "193Ir"}, "method": {"name": "r²SCAN", "program": "our DFT code", "known_error": "In our tests its isomer shifts missed 7 measured ones by 0.12 mm/s on average, of a range of 2.5, but none was in an alloy."}, "notes": ["The parameters are for atoms at rest. They are calculated with harder PAW data than usual. Velocities are for the γ ray of 73 keV. The splitting has the sign of eQVzz, for the ground level's tabulated quadrupole moment Q of +751 mb (Stone, IAEA, INDC(NDS)-0833, 2021).", "The hyperfine field rests on the calculated magnetic order, leaves out its orbital and dipolar parts, which can be as large, and isn't given as a value. It has hardly been tested at this nucleus, and may be several times off.", "The isomer shift is against Ir metal, from the density at the nucleus by a straight line that is fitted to the measured shifts of 7 sites. So few sites make the known error itself unsure, and five of them are complex ions, which we calculated in salts of our own choice. We have compared this nucleus's splitting with measurement in only one oxide, where they agreed.", "Spin–orbit coupling is left out, which can move the gradients at and beside Ir. In our tests it moved some heavy elements' by next to nothing, and Bi's in Bi₂Se₃ by over half.", "The gradients are those of the magnetic state, whose order, uneven filling of the orbitals or slight distortion can give a site a gradient or an asymmetry that the structure's symmetry forbids.", "In our repeats, our DFT code's and VASP's largest splittings of this nucleus differed by over a quarter in 8 of 34 crystals."], "caution": "The crystal's structure or ground state is in some doubt; see the notes after the results.", "structure": {"cell": {"a": 11.232, "b": 23.684, "c": 14.553}, "sites": [["Ba", "2a", 0, 0, 0], ["Ba", "2a", 0, 0, 0.4704], ["Ba", "2b", 0, 0.5, 0.0014], ["Ba", "2b", 0, 0.5, 0.48], ["Ba", "4c", 0.207, 0, 0.7348], ["Ba", "4c", 0.2899, 0, 0.2368], ["Ba", "4d", 0, 0.1156, 0.2361], ["Ba", "4d", 0, 0.148, 0.8012], ["Ba", "4d", 0, 0.3521, 0.7926], ["Ba", "4d", 0, 0.39, 0.2466], ["Ba", "8e", 0.1732, 0.1596, 0.5393], ["Ba", "8e", 0.1763, 0.3375, 0.5372], ["Ba", "8e", 0.233, 0.2512, 0.2735], ["Sr", "4d", 0, 0.2538, 0.0347], ["Ir", "4d", 0, 0.2488, 0.6664]], "relaxed_in": "r²SCAN", "starting_structure": "a calculated one from the Alexandria database"}, "values": {"sites": {"Ir": {"isomer_shift_mm_per_s": 2.16, "contact_hyperfine_field_T": null}}}, "ground_state": {"method": "r²SCAN", "program": "our DFT code", "energy_above_hull_meV_per_atom": 88, "magnetic_order": "ferrimagnetic"}, "notes_on_the_results": {"notes": ["At Ir the calculation gives a contact hyperfine field of +4.0 T, counted as positive along the crystal's net spin moment.", "By Löwdin's projections, Ir's d orbitals hold 8.32 electrons, and dxy + dx²−y² − (dxz + dyz)/2 − dz² is 0.00, with z along the axis of Vzz. These counts move charge from anions to cations, so they compare only between sites with like neighbours, and to about 0.03 electron. A positive imbalance makes Vzz more positive, but uneven p orbitals, which aren't counted, often outweigh it.", "The remaining notes are on the crystal's structure and ground state.", "The crystal's relaxation began in space group Amm2 with 16 atoms in the primitive cell, and didn't keep that symmetry.", "Only some starts reach its moments, and DFT often gives such a metal moments that the real one lacks, so this one's may not be real.", "Against the structure on which the magnetic orders were first compared, the lowest one's relaxation shifts atoms by up to 0.10 Å."]}, "run_times": {"this_property": ["Our DFT code, r²SCAN single point with electric field gradients, with its SCF unconverged, 4 runs (32 atoms, spin-polarised, 800 eV cutoff): from 54 min (32 k-points) to 2.9 h (72 k-points) on 32 vCPUs (Intel Xeon), summing to 7.0 h.", "Our DFT code, r²SCAN single point with electric field gradients, 2 runs (32 atoms, spin-polarised, 800 eV cutoff): 89 min (32 k-points) and 1.9 h (72 k-points) on 32 vCPUs (Intel Xeon).", "Our DFT code, r²SCAN single point, with its SCF unconverged (32 atoms, 72 k-points, spin-polarised): 35 min on 16 vCPUs (Intel Xeon).", "Our DFT code, r²SCAN single point (32 atoms, 72 k-points, spin-polarised): 36 min on 32 vCPUs (Intel Xeon).", "Together these used 360 vCPU-hours."]}}